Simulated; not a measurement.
{"formula": "Na8CmSi6O18", "space_group": "R-3m", "property": "Bader charges", "method": {"name": "r²SCAN, with Bader's analysis of the density", "program": "our DFT code", "known_error": "In our tests on over 100 crystals, our DFT code's and VASP's mean charges of an element differed by 0.01 e in the median, and by about 0.3 e at most, in perchlorates, where our DFT code's match a calculation with all the electrons."}, "notes": ["Sites are numbered by element in the order of the structure's list, and are given only where an element's atoms differ by 0.05 e or more.", "A Bader charge is not an oxidation state: in a salt it's usually smaller, and in an alloy it also counts how the atoms share the space.", "Our own script averages the atoms' charges, and gives any maximum of the density on a bond between two like atoms of a non-metal or metalloid to those atoms.", "The values leave out spin–orbit coupling.", "The remaining notes are on the crystal's structure and ground state.", "Nearly all the compounds of Cm from which the hull is built are copies of like elements' compounds, so a missing competing phase is likelier than usual.", "A partly filled 5f shell has several states in r²SCAN, and a calculation can end in one that is up to 0.1 eV per atom above the lowest, with another gap and another ranking of the magnetic orders.", "The ground state's moments on curium are the spins alone, without the orbital moments that spin–orbit coupling brings. The real moments on curium, and their order, may be quite different, or they may vanish.", "r²SCAN puts the filled 5f levels of curium too high and the empty ones too low, so the real gap may be much wider than r²SCAN's, as it was by 1.5 to 2 eV in our tests of three dioxides.", "The ground state's two gaps alone don't show whether spin–orbit coupling has inverted the bands.", "r²SCAN can choose the wrong magnetic order, or give one to a crystal that really has none."], "caution": "The crystal's structure or ground state is in some doubt; see the notes after the results.", "values": {"mean_charges_e": {"Na": 0.89, "Cm": 2.43, "Si": 3.32, "O": -1.64}, "charges_of_unlike_sites_e": {"O1": -1.72, "O2": -1.54, "O3": -1.66}, "mean_basin_volumes_Å3": {"Na": 8.7, "Cm": 15.5, "Si": 2.8, "O": 17.7}}, "structure": {"cell": {"a": 10.498, "c": 13.254}, "sites": [["Na", "6c", 0, 0, 0.2494], ["Na", "9d", 0.5, 0, 0.5], ["Na", "9e", 0.5, 0, 0], ["Cm", "3a", 0, 0, 0], ["Si", "18h", 0.149, 0.851, 0.5674], ["O", "18g", 0.2505, 0, 0.5], ["O", "18h", 0.0954, 0.9046, 0.1048], ["O", "18h", 0.1127, 0.8873, 0.6759]], "relaxed_in": "r²SCAN", "starting_structure": "a guess, made by putting other elements into another crystal's structure, with its cell estimated from like compounds, by learned potentials and a fit to DFT's volumes"}, "ground_state": {"method": "r²SCAN", "program": "our DFT code", "energy_above_hull_meV_per_atom": 27, "magnetic_order": "ferromagnetic", "kind_of_order_is_decided_in_this_method": false}, "notes_on_the_results": {"notes": ["The remaining notes are on the crystal's structure and ground state.", "The magnetic order is undecided, since the lowest states are too close to rank with confidence. The spins lie 7.5 Å or more apart and hardly couple, so they would be paramagnetic at all but the lowest temperatures.", "The gap depends on the order: in r²SCAN and on the same k-points, another state, with opposed spins and no net moment, has a gap that is 0.09 eV wider."]}, "run_times": {"this_property": ["Our DFT code, r²SCAN single point with Bader charges (33 atoms, 108 k-points, spin-polarised): 33 s on 16 vCPUs (AMD EPYC)."]}}